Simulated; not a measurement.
{"formula": "MoF6", "space_group": "Im-3m", "property": "electric field gradients and quadrupole couplings", "method": {"name": "r²SCAN+rVV10", "program": "dft", "known_error": "In our tests on 74 crystals, 83 quadrupole couplings of various elements lay typically 10% from the measured ones, and within 25% four times in five, though small ones can be far off."}, "notes": ["The gradients are for atoms at rest. Vzz is the tensor's principal value of largest size.", "The remaining notes are on the crystal's structure and ground state.", "A real form can lie above another if it is made at high pressure or temperature. DFT can also misrank two forms, as r²SCAN puts rutile above anatase, and hcp Co above bcc.", "In a crystal of molecules, the gap in r²SCAN+rVV10 was typically 35 to 45% narrower than by G₀W₀ in our tests."], "structure": {"cell": {"a": 6.324}, "sites": [["Mo", "2a", 0, 0, 0], ["F", "12e", 0.2891, 0, 0]], "relaxed_in": "r²SCAN+rVV10", "starting_structure": "a calculated one from the Materials Project"}, "values": {"sites": {"Mo": {"Vzz_1e21_V_per_m2": 0.0}, "F": {"Vzz_1e21_V_per_m2": 3.7, "asymmetry": 0.0, "Vzz_axis": "along ⟨100⟩ (towards a neighbouring Mo)"}}}, "ground_state": {"method": "r²SCAN+rVV10", "program": "dft", "energy_above_hull_meV_per_atom": 46, "magnetic_order": "none"}, "notes_on_the_results": {"notes": ["Among the atoms of F, Vzz lies along 3 different directions.", "By Löwdin's projections, F's p orbital along the axis of Vzz holds 1.78 electrons, and the two across it 1.82 each on average. These counts move charge from anions to cations, so they compare only between sites with like neighbours, and to about 0.03 electron. In our tests an imbalance of under 0.2 electron followed the gradient poorly.", "The remaining notes are on the crystal's structure and ground state.", "The crystal lies 46 meV per atom above another structure of this formula, a measured one (COD 4343834) in space group Pnma."]}, "run_times": {"this_property": ["r²SCAN+rVV10 single point with electric field gradients (7 atoms, 7×7×7 k-mesh): 8 s on 4 vCPUs (Intel Xeon).", "r²SCAN+rVV10 single point (7 atoms, 7×7×7 k-mesh): 7 s on 4 vCPUs (Intel Xeon).", "Together these used 60 vCPU-seconds."]}}